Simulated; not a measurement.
{"formula": "Sc4Zn3Ga", "space_group": "R-3m", "property": "plasma frequency and Fermi velocity", "method": {"name": "r²SCAN", "program": "The DFT code and BoltzTraP2 26.3.1", "known_error": "In our tests on 28 metals, its plasma frequencies missed the measured ones by 13% in the median and were mostly too high, most of all in the magnets Fe and FeSn, at 1.7 and 2.6 times the measured."}, "notes": ["BoltzTraP2 interpolated the bands from 396 irreducible k-points. The sums over the Fermi surface are at 300 K, without spin–orbit coupling. The plasma frequency is Drude's, unscreened. All electrons are taken to have one mean free path λ, which isn't calculated. Correlations that make electrons heavier are left out."], "values": {"plasma_frequency_eV": 3.62, "rms_fermi_velocity_1e5_m_per_s": 3.53, "resistivity_times_mean_free_path_1e-16_ohm_m2": 14.8, "lowest_plasma_frequency_eV": 3.61, "highest_plasma_frequency_eV": 3.65, "resistivity_times_mean_free_path_along_best_axis_1e-16_ohm_m2": 14.7, "resistivity_times_mean_free_path_along_worst_axis_1e-16_ohm_m2": 14.8}, "structure": {"cell": {"a": 4.71, "c": 23.101}, "sites": [["Sc", "6c", 0, 0, 0.1248], ["Sc", "6c", 0, 0, 0.3749], ["Zn", "3a", 0, 0, 0], ["Zn", "6c", 0, 0, 0.2521], ["Ga", "3b", 0, 0, 0.5]], "relaxed_in": "r²SCAN", "starting_structure": "a calculated one from the Alexandria database"}, "ground_state": {"method": "r²SCAN", "program": "dft", "energy_above_hull_meV_per_atom": 0, "magnetic_order": "none"}, "notes_on_the_results": {"notes": ["The plasma frequency is 3.61 eV in the ab plane and 3.65 along c, with a root mean square of 3.62. On their own k-mesh, these sums have 0.74 states per eV and atom at the Fermi level.", "The resistivity times λ is 14.8 × 10⁻¹⁶ Ω m² in the ab plane and 14.7 along c, with a harmonic mean of 14.8."]}, "run_times": {"this_property": ["r²SCAN single point with band energies, 2 runs (8 atoms, 338 k-points): 16 s (bands at 58 k-points) and 19 s (bands at 144 k-points) on 4 vCPUs (AMD EPYC).", "r²SCAN single point with band energies, 3 runs (8 atoms, 338 k-points): from 10 s (bands at 320 k-points) to 12 s (bands at 396 k-points) on 16 vCPUs (AMD EPYC), summing to 33 s.", "BoltzTraP2, band interpolation and Boltzmann transport, 3 runs (8 atoms, 5 bands): from 3 s (144 irreducible k-points) to 4 s (396 irreducible k-points) on 4 vCPUs (Intel Xeon), summing to 11 s.", "Together these used 12 vCPU-minutes."]}}